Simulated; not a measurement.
{"formula": "CsNaAgAs", "space_group": "P2_1/m", "property": "spin–orbit splittings at the band edges", "method": {"name": "r²SCAN with spin–orbit coupling", "program": "dft", "known_error": "In our tests on 11 semiconductors with no atom heavier than tellurium, r²SCAN's split-off energies were typically 5% under the measured ones (in Carrier and Wei, arXiv:cond-mat/0403409), while its gaps are usually too narrow, and its spin splittings have had only one test against measurement (Sakano et al., arXiv:1205.3005)."}, "notes": ["The bands, and so the gap, were made self-consistent with spin–orbit coupling, with no atom moved.", "The crystal has an inversion, which with time reversal keeps every level twofold, so no band's spins are split.", "Coordinates of k are in the reciprocal axes of the conventional cell."], "caution": "The crystal's structure or ground state is in some doubt; see the notes after the results.", "structure": {"cell": {"a": 6.619, "b": 5.608, "c": 6.867, "beta": 98.11}, "sites": [["Cs", "2e", 0.2087, 0.25, 0.5481], ["Na", "2e", 0.4312, 0.25, 0.0957], ["Ag", "2a", 0, 0, 0], ["As", "2e", 0.7214, 0.25, 0.8045]], "relaxed_in": "r²SCAN+rVV10", "starting_structure": "a calculated one from the Open Quantum Materials Database"}, "values": {"r²SCAN_gap_without_the_coupling_eV": 1.11, "r²SCAN_gap_with_the_coupling_eV": 1.08, "valence_top_at": "zone-boundary point k = (0.5, 0, 0)", "conduction_bottom_at": "Γ", "valence_spin_splitting_meV": 0, "valence_spin_splitting_coefficient_α_eV_Å": 0, "conduction_spin_splitting_meV": 0, "conduction_spin_splitting_coefficient_α_eV_Å": 0}, "ground_state": {"method": "r²SCAN+rVV10", "program": "dft", "energy_above_hull_meV_per_atom": 33, "magnetic_order": "none"}, "notes_on_the_results": {"notes": ["Without the coupling, neither edge is a threefold level that lies clear of the other bands, so no split-off energy is given.", "The remaining notes are on the crystal's structure and ground state.", "At its size, the gap in r²SCAN+rVV10 is typically 20 to 40% too narrow, by our tests, and can be under half the real one."]}, "run_times": {"this_property": ["r²SCAN single point, 2 runs (8 atoms): 7 s (36 k-points) and 14 s (168 k-points) on 4 vCPUs (Intel Xeon).", "r²SCAN single point with band energies, 5 runs (8 atoms, 36 k-points): from 10 s (bands at 10 k-points) to 36 s (bands at 103 k-points) on 4 vCPUs (Intel Xeon), summing to 92 s.", "r²SCAN+SOC single point with band energies (8 atoms, 36 k-points, with a search for the band edges over many further k-points): 12 s on 16 vCPUs (Intel Xeon).", "Together these used 11 vCPU-minutes."]}}